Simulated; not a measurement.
{"subject": "A step of wet etching: the Si–Ge bond of Si(OH)₂F–GeH₃, attacked in water by F⁻, with 3 further water molecules", "context": "The cluster is a free molecule that stands for one site of SiGe, with no lattice to hold it. The etchant is met in ammonium fluoride and buffered HF. Clusters and etchants are crossed systematically, so this needn't be a workable etch, and one step's rate isn't a film's etch rate.", "cluster_smiles": "O[Si:1](O)(F)[GeH3:2]", "etchant_smiles": "[F-:3]", "numbered_atoms": "1 is the centre, 2 leaves it, and 3 or an atom like it attacks. Protons on N, O, S and halogens are free to move, so the names are of the starting forms.", "total_charge": -1, "method": {"search": "A learned potential (OrbMol-v2), with a correction for the solvent that we fitted to DFT, searched at random for the complexes, intermediates and saddles, with protons passing directly or by way of the other molecules. It kept only paths on which the named etchant breaks the named bond, though a water may bind the centre too, and which leave the cluster's other bonds whole. So an attack by another of the molecules, on another bond or on a capping group may be faster. Most of that search ran on a quicker network that we taught to copy the potential, which then refined the lowest. All structures are closed shells, so no path by way of radicals, or of the solid's own electrons and holes, was searched.", "structures_and_vibrations": "B3LYP-D4 in PySCF, in a C-PCM continuum of water with SMD's radii (but at least 2 Å for metals), then converged the lowest candidates, followed each saddle downhill to both its ends by relaxations in short steps, and gave the vibrations, by differences of its forces. Its basis is def2-SVP on H to F, and def2-TZVP on heavier atoms without the main groups' f functions, with diffuse functions on N, chalcogens and halogens. Every structure, vibration and energy here is from DFT or beyond. ", "energies": "Final energies are single points by PySCF, in the def2-TZVPD basis with density fitting, in SMD's continuum of water at 25 °C, with SMD18's radii for Br and I and at least 2 Å for each metal. Elements past Kr have def2's scalar-relativistic core potentials, and there is no other relativity, no spin–orbit coupling and no counterpoise correction. The second continuum is C-PCM, with 1.2 times the van der Waals radii (1.32 Å for H, and at least 2.4 Å for metals) and no surface tensions. The values in a vacuum are on the same structures. There most ions with two or more negative charges don't bind their last electrons, which only the basis holds in. CCSD(T) is a composite estimate of its basis limit in a vacuum, with ωB97M-V's solvation energy added: Hartree–Fock in quadruple zeta, MP2's correlation extrapolated from triple and quadruple zeta (both by PySCF), and Psi4's DLPNO-CCSD(T) less its local MP2 in triple zeta, with its normal cut-offs, but for a tight one on pairs and looser ones on triples. The bases are jun-cc-pV(n+d)Z for H, B to F and Al to Cl, cc-pwCVnZ for the d block, and aug-cc-pwCVnZ less its highest diffuse shell for the heavier p block, with core potentials from Cu on. The d block's outer cores and the heavier p block's d shells are correlated, and other cores are frozen. On 14 small reactions of ours, the local approximation was 0.014 eV (0.6% of their mean size) from canonical CCSD(T) on average, and at most 0.04 eV (3%), and bound every complex a little too weakly.", "charges_and_bond_orders": "Charges, Wiberg's bond orders (both in intrinsic atomic orbitals) and frontier levels are ωB97M-V's in SMD. Atoms are numbered by their lines in that point's own structure, and angles are in degrees.", "free_energies": "A free energy adds to each method's energy the zero-point and thermal terms of a rigid rotor and harmonic oscillator, with Grimme's free-rotor entropy for soft modes, at 1 mol/L. Each state is the lowest arrangement that was found for it, with no symmetry number or entropy of conformers, so values are for one bond. Changes of conformer and of hydrogen bonds, the moves of protons away from an intermediate's centre or within the reactants' and products' complexes, and a metal's uptake of water are all taken to be fast.", "barriers_and_rates": "The barrier is the largest rise in free energy along the path, from the separate reactants, their complex, or any intermediate that is reached before that rise's top. B3LYP-D4, with estimated thermal terms, judges which minima off the path are so reached. But where such a minimum seemed deep enough to raise the barrier, and its way in lay within about 30 kJ/mol of that top, ωB97M-V at 25 °C settles it for all methods. Every method's barrier is along the path that is lowest by ωB97M-V, which needn't be its own lowest. Rates are Eyring's, with no tunnelling or recrossing. The continuum is that of pure water at 25 °C at every temperature, which is a rough stand-in for a hot or concentrated bath, and its own entropy is counted in the energy. Bringing molecules together costs a gas's entropy here, so a barrier from the separate reactants probably grows too fast with temperature, by roughly 15 kJ/mol in 100 K, and these rates give no reliable activation energy."}, "known_errors": "These calculations missed their check against measurements, in every method. On 31 measured rates of molecules in water, ωB97M-V's barriers are 13 kJ/mol (17%) off on average, which is over a hundredfold in rate. It orders 49 of 53 clearly different pairs of molecules' rates rightly, but its differences are about as far off as the measured ones are large. Against 19 etch rates of Si, Ge and their compounds, each taken as one site's barrier, it's 27 kJ/mol (30%) off, and orders only 16 of 21 clear pairs rightly, so it doesn't predict selectivities. Its 22 activation energies are 30 kJ/mol (51%) too low on average. No molecule tested an oxidation, fluoride's attack on Si, or any bond of Si or Ge but Si–O, and nothing tested HfO₂, ZrO₂, a low-k film or any III–V compound but AlN. For bonds of Ge, ωB97M-V rightly makes SiGe slower than Si in TMAH, but with a barrier 40 kJ/mol (46%) too high. That of Ge in H₂O₂ is 57 (83%) too high, which wrongly makes it slower than Si there, though it really etches far faster. In our own tests, three new searches in place of the one, with an earlier and less thorough way of following them up, moved 102 barriers by 4 kJ/mol (6%) on average, 13 of them by over 10, and by at most 26. Converging and vibrating the structures again in a triple-zeta basis on every atom moved 21 smaller cases' barriers by 1.2 kJ/mol (1.4%) on average, and by at most 4. The forces leave out the grid's response. Adding it, on a finer grid, moved 34 structures' free energies by 0.3 kJ/mol on average (0.4% of a typical barrier), and by at most 3.", "separate_reactants": {"about": "The zero of every level is the cluster alone at 1 mol/L, and the etchant together with its waters at 1 mol/L, each in the continuum.", "cluster": {"centre": "Si2", "centre's_charge": 1.64, "centre's_neighbours": [{"atoms": "Si2–Ge5", "group": "GeH₃, which leaves", "length_ang": 2.38, "bond_order": 0.9, "charge": 0.14}, {"atoms": "Si2–O1", "group": "OH", "length_ang": 1.636, "bond_order": 0.77, "charge": -0.91, "hydrogen_bonds_accepted": 0, "angle_from_the_leaving_atom": 115}, {"atoms": "Si2–O3", "group": "OH", "length_ang": 1.636, "bond_order": 0.77, "charge": -0.91, "hydrogen_bonds_accepted": 0, "angle_from_the_leaving_atom": 115}, {"atoms": "Si2–F4", "group": "F", "length_ang": 1.628, "bond_order": 0.6, "charge": -0.59, "hydrogen_bonds_accepted": 0, "angle_from_the_leaving_atom": 108}], "highest_filled_eV": -10.165, "lowest_empty_eV": 0.762}, "etchant_with_its_waters": {"molecules": "F⁻ + 3 H₂O", "highest_filled_eV": -11.043, "imaginary_modes_counted_as_real_per_cm": ["44i"]}}, "mechanism": "associative: the centre takes a new group, and the bond breaks afterwards", "lowest_path_found": [{"point": "the reactants' complex", "molecules": "GeSiH₅O₂F + F⁻ + 3 H₂O", "free_energy_at_25_C_kJ_per_mol": {"ωB97M-V": 12.0, "PBE0-D3(BJ)": 5.0, "r²SCAN-D4": 0.4, "LC-ωPBE-D3(BJ)": 15.8, "ωB97M-V in C-PCM": 5.8}, "energy_without_thermal_terms_by_ωB97M-V_kJ_per_mol": -62.4, "centre": "Si2", "centre's_charge": 1.64, "centre's_neighbours": [{"atoms": "Si2–Ge5", "group": "GeH₃, which leaves", "length_ang": 2.384, "bond_order": 0.88, "charge": 0.12}, {"atoms": "Si2–O1", "group": "OH", "length_ang": 1.629, "bond_order": 0.78, "charge": -0.95, "hydrogen_bonds_accepted": 0, "angle_from_the_leaving_atom": 113}, {"atoms": "Si2–O3", "group": "OH", "length_ang": 1.62, "bond_order": 0.81, "charge": -0.96, "hydrogen_bonds_accepted": 0, "angle_from_the_leaving_atom": 114}, {"atoms": "Si2–F4", "group": "F", "length_ang": 1.628, "bond_order": 0.6, "charge": -0.6, "hydrogen_bonds_accepted": 0, "angle_from_the_leaving_atom": 106}], "imaginary_modes_counted_as_real_per_cm": ["19i"]}, {"point": "saddle 1", "what": "Between the two ends of its descents, Si2–F6 forms.", "unstable_mode_per_cm": "98i", "that_mode_mostly_changes": ["Si2–F6"], "free_energy_at_25_C_kJ_per_mol": {"ωB97M-V": 23.8, "PBE0-D3(BJ)": 28.1, "r²SCAN-D4": 18.8, "LC-ωPBE-D3(BJ)": 32.7, "ωB97M-V in C-PCM": 16.0}, "energy_without_thermal_terms_by_ωB97M-V_kJ_per_mol": -48.0, "centre": "Si2", "centre's_charge": 1.61, "centre's_neighbours": [{"atoms": "Si2–Ge5", "group": "GeH₃, which leaves", "length_ang": 2.375, "bond_order": 0.88, "charge": 0.13}, {"atoms": "Si2–O1", "group": "OH", "length_ang": 1.638, "bond_order": 0.77, "charge": -0.93, "hydrogen_bonds_accepted": 0, "angle_from_the_leaving_atom": 118}, {"atoms": "Si2–O3", "group": "OH", "length_ang": 1.646, "bond_order": 0.76, "charge": -0.93, "hydrogen_bonds_accepted": 0, "angle_from_the_leaving_atom": 118}, {"atoms": "Si2–F4", "group": "F", "length_ang": 1.657, "bond_order": 0.55, "charge": -0.63, "hydrogen_bonds_accepted": 0, "angle_from_the_leaving_atom": 102}, {"atoms": "Si2–F6", "group": "F", "length_ang": 2.393, "bond_order": 0.15, "charge": -0.68, "hydrogen_bonds_accepted": 2, "angle_from_the_leaving_atom": 75}]}, {"point": "intermediate 1", "what": "an adduct", "molecules": "GeSiH₅O₂F₂⁻ + 3 H₂O", "free_energy_at_25_C_kJ_per_mol": {"ωB97M-V": 1.9, "PBE0-D3(BJ)": 8.3, "r²SCAN-D4": 0.4, "LC-ωPBE-D3(BJ)": 12.2, "ωB97M-V in C-PCM": -6.5}, "energy_without_thermal_terms_by_ωB97M-V_kJ_per_mol": -77.4, "centre": "Si2", "centre's_charge": 1.63, "centre's_neighbours": [{"atoms": "Si2–Ge5", "group": "GeH₃, which leaves", "length_ang": 2.397, "bond_order": 0.86, "charge": 0.1}, {"atoms": "Si2–O1", "group": "OH", "length_ang": 1.689, "bond_order": 0.69, "charge": -0.89, "hydrogen_bonds_accepted": 1, "angle_from_the_leaving_atom": 121}, {"atoms": "Si2–O3", "group": "OH", "length_ang": 1.691, "bond_order": 0.68, "charge": -0.88, "hydrogen_bonds_accepted": 1, "angle_from_the_leaving_atom": 121}, {"atoms": "Si2–F4", "group": "F", "length_ang": 1.738, "bond_order": 0.45, "charge": -0.63, "hydrogen_bonds_accepted": 1, "angle_from_the_leaving_atom": 89}, {"atoms": "Si2–F6", "group": "F", "length_ang": 1.743, "bond_order": 0.47, "charge": -0.67, "hydrogen_bonds_accepted": 0, "angle_from_the_leaving_atom": 92}]}, {"point": "saddle 2", "what": "Between the two ends of its descents, Si2–Ge5 breaks.", "unstable_mode_per_cm": "118i", "that_mode_mostly_changes": ["Si2–Ge5"], "free_energy_at_25_C_kJ_per_mol": {"ωB97M-V": 30.8, "PBE0-D3(BJ)": 36.7, "r²SCAN-D4": 27.8, "LC-ωPBE-D3(BJ)": 59.8, "ωB97M-V in C-PCM": 17.7}, "energy_without_thermal_terms_by_ωB97M-V_kJ_per_mol": -37.3, "centre": "Si2", "centre's_charge": 1.96, "centre's_neighbours": [{"atoms": "Si2–Ge5", "group": "GeH₃, which leaves", "length_ang": 3.156, "bond_order": 0.25, "charge": -0.34}, {"atoms": "Si2–O1", "group": "OH", "length_ang": 1.62, "bond_order": 0.78, "charge": -0.9, "hydrogen_bonds_accepted": 1, "angle_from_the_leaving_atom": 86}, {"atoms": "Si2–O3", "group": "OH", "length_ang": 1.636, "bond_order": 0.76, "charge": -0.91, "hydrogen_bonds_accepted": 0, "angle_from_the_leaving_atom": 82}, {"atoms": "Si2–F4", "group": "F", "length_ang": 1.614, "bond_order": 0.61, "charge": -0.58, "hydrogen_bonds_accepted": 0, "angle_from_the_leaving_atom": 79}, {"atoms": "Si2–F6", "group": "F", "length_ang": 1.633, "bond_order": 0.58, "charge": -0.61, "hydrogen_bonds_accepted": 0, "angle_from_the_leaving_atom": 175}]}, {"point": "intermediate 2", "what": "an intermediate with the bond broken and a new group on the centre", "molecules": "SiH₂O₂F₂ + GeH₃⁻ + 3 H₂O", "free_energy_at_25_C_kJ_per_mol": {"ωB97M-V": 6.0, "PBE0-D3(BJ)": 6.3, "r²SCAN-D4": -4.2, "LC-ωPBE-D3(BJ)": 32.2, "ωB97M-V in C-PCM": -9.6}, "energy_without_thermal_terms_by_ωB97M-V_kJ_per_mol": -58.3, "centre": "Si2", "centre's_charge": 2.05, "centre's_neighbours": [{"atoms": "Si2–Ge5", "group": "GeH₃, which leaves", "length_ang": 4.224, "bond_order": 0, "charge": -0.34}, {"atoms": "Si2–O1", "group": "OH", "length_ang": 1.611, "bond_order": 0.79, "charge": -0.92, "hydrogen_bonds_accepted": 1, "angle_from_the_leaving_atom": 42}, {"atoms": "Si2–O3", "group": "OH", "length_ang": 1.6, "bond_order": 0.83, "charge": -0.95, "hydrogen_bonds_accepted": 0, "angle_from_the_leaving_atom": 78}, {"atoms": "Si2–F4", "group": "F", "length_ang": 1.606, "bond_order": 0.63, "charge": -0.59, "hydrogen_bonds_accepted": 0, "angle_from_the_leaving_atom": 140}, {"atoms": "Si2–F6", "group": "F", "length_ang": 1.604, "bond_order": 0.63, "charge": -0.58, "hydrogen_bonds_accepted": 0, "angle_from_the_leaving_atom": 111}], "imaginary_modes_counted_as_real_per_cm": ["35i"]}, {"point": "saddle 3", "what": "Between the two ends of its descents, H10 moves from O1 to Ge5.", "unstable_mode_per_cm": "1140i", "that_mode_mostly_changes": ["O1–H10", "Ge5–H10"], "free_energy_at_25_C_kJ_per_mol": {"ωB97M-V": 10.6, "PBE0-D3(BJ)": 7.6, "r²SCAN-D4": -7.3, "LC-ωPBE-D3(BJ)": 31.0, "ωB97M-V in C-PCM": -4.5}, "energy_without_thermal_terms_by_ωB97M-V_kJ_per_mol": -44.3, "centre": "Si2", "centre's_charge": 2.02, "centre's_neighbours": [{"atoms": "Si2–Ge5", "group": "GeH₃, which leaves", "length_ang": 4.119, "bond_order": 0, "charge": -0.14}, {"atoms": "Si2–O1", "group": "OH", "length_ang": 1.591, "bond_order": 0.88, "charge": -0.99, "hydrogen_bonds_accepted": 1, "angle_from_the_leaving_atom": 41}, {"atoms": "Si2–O3", "group": "OH", "length_ang": 1.612, "bond_order": 0.8, "charge": -0.95, "hydrogen_bonds_accepted": 0, "angle_from_the_leaving_atom": 79}, {"atoms": "Si2–F4", "group": "F", "length_ang": 1.616, "bond_order": 0.61, "charge": -0.59, "hydrogen_bonds_accepted": 0, "angle_from_the_leaving_atom": 141}, {"atoms": "Si2–F6", "group": "F", "length_ang": 1.612, "bond_order": 0.61, "charge": -0.59, "hydrogen_bonds_accepted": 0, "angle_from_the_leaving_atom": 113}], "other_changing_bonds": [{"atoms": "O1–H10", "length_ang": 1.222, "bond_order": 0.4}, {"atoms": "Ge5–H10", "length_ang": 1.87, "bond_order": 0.52}]}, {"point": "the products' complex", "molecules": "SiH₃O₃F₂⁻ + GeH₄ + 2 H₂O", "free_energy_at_25_C_kJ_per_mol": {"ωB97M-V": -97.0, "PBE0-D3(BJ)": -75.3, "r²SCAN-D4": -93.4, "LC-ωPBE-D3(BJ)": -83.3, "ωB97M-V in C-PCM": -100.3}, "energy_without_thermal_terms_by_ωB97M-V_kJ_per_mol": -168.7, "centre": "Si2", "centre's_charge": 1.95, "centre's_neighbours": [{"atoms": "Si2–Ge5", "group": "GeH₄, which leaves", "length_ang": 4.411, "bond_order": 0, "charge": 0.39}, {"atoms": "Si2–O1", "group": "OH", "length_ang": 1.687, "bond_order": 0.66, "charge": -0.88, "hydrogen_bonds_accepted": 1}, {"atoms": "Si2–O3", "group": "OH", "length_ang": 1.676, "bond_order": 0.71, "charge": -0.93, "hydrogen_bonds_accepted": 0}, {"atoms": "Si2–F4", "group": "F", "length_ang": 1.741, "bond_order": 0.47, "charge": -0.67, "hydrogen_bonds_accepted": 0}, {"atoms": "Si2–F6", "group": "F", "length_ang": 1.694, "bond_order": 0.49, "charge": -0.66, "hydrogen_bonds_accepted": 0}, {"atoms": "Si2–O7", "group": "OH", "length_ang": 1.685, "bond_order": 0.67, "charge": -0.9, "hydrogen_bonds_accepted": 1}]}], "barrier": {"at_25_C_kJ_per_mol": {"ωB97M-V": 30.8, "PBE0-D3(BJ)": 36.7, "r²SCAN-D4": 27.8, "LC-ωPBE-D3(BJ)": 59.8, "ωB97M-V in C-PCM": 24.2}, "range_over_the_methods_kJ_per_mol": 35.6, "that_range_as_percent_of_ωB97M-V's_barrier": 115, "by_ωB97M-V_it_runs": "from the separate reactants to saddle 2", "its_parts_by_ωB97M-V_kJ_per_mol": {"energy_in_a_vacuum": -133.9, "the_continuum": 96.6, "zero_point_energy": 9.5, "thermal_enthalpy": -3.7, "minus_T_times_entropy": 62.4}, "the_same_rise_by_the_structures'_B3LYP-D4_kJ_per_mol": 54.3}, "rates": [{"celsius": 25, "barrier_by_ωB97M-V_kJ_per_mol": 30.8, "log10_of_the_rate_per_second_with_1_mol_per_L_of_etchant": {"ωB97M-V": 7.4, "PBE0-D3(BJ)": 6.4, "r²SCAN-D4": 7.9, "LC-ωPBE-D3(BJ)": 2.3, "ωB97M-V in C-PCM": 8.5}, "log10_of_the_dilute_rate_constant_from_the_separate_reactants_by_ωB97M-V_L_per_mol_s": 7.4}, {"celsius": 80, "barrier_by_ωB97M-V_kJ_per_mol": 42.0, "log10_of_the_rate_per_second_with_1_mol_per_L_of_etchant": {"ωB97M-V": 6.7, "PBE0-D3(BJ)": 5.8, "r²SCAN-D4": 7.1, "LC-ωPBE-D3(BJ)": 2.4, "ωB97M-V in C-PCM": 8.6}}], "net_reaction": {"about": "That bond's reaction with the neutral reagent, between separate molecules in the continuum with no explicit water, each at 1 mol/L but for water, which is pure. Against eight measured equilibria, ωB97M-V's net reactions are 28 kJ/mol (109%) too favourable for the four in which HF replaces a borate's OH, and 6 (47%) off on average for the rest. Against the NBS tables (Wagman et al., J. Phys. Chem. Ref. Data 11, Suppl. 2, 1982), ωB97M-V in SMD hydrates a lone HF 14 kJ/mol (43%) too weakly, and a water 4 kJ/mol (16%) too strongly, which by itself makes the side with HF too high.", "smiles": "F + O[Si](O)(F)[GeH3] >> O[Si](O)(F)F + [GeH4]", "free_energy_at_25_C_kJ_per_mol": {"ωB97M-V": -138.5, "PBE0-D3(BJ)": -122.9, "r²SCAN-D4": -139.5, "LC-ωPBE-D3(BJ)": -128.6, "CCSD(T)": -138.4, "ωB97M-V in C-PCM": -141.4}, "energy_without_thermal_terms_by_ωB97M-V_kJ_per_mol": -130.8}, "starts_in_the_search": 9203, "series": ["Si–GeH₃, with OH or F on the centre, in which what changes is the number of F groups on the centre", "Si(OH)₂F–GeH₃ with each etchant"], "structures_ang": {"the separate cluster": ["O 0.537 -1.932 0.623", "Si 0.707 -0.336 0.307", "O 1.909 -0.325 -0.802", "F 1.263 0.384 1.657", "Ge -1.282 0.798 -0.342", "H -0.150 -2.229 1.241", "H 2.162 0.509 -1.227", "H -1.829 0.169 -1.636", "H -2.340 0.675 0.769", "H -0.977 2.286 -0.590"], "the reactants' complex": ["O -0.188 -0.903 -1.803", "Si 0.920 -1.422 -0.728", "O 1.896 -0.268 -0.144", "F 1.899 -2.374 -1.613", "Ge -0.023 -2.815 0.962", "F 1.033 1.702 1.118", "O -1.424 0.937 1.556", "O -1.658 1.204 -1.191", "O 0.361 3.102 -0.983", "H -0.766 -0.108 -1.585", "H 1.541 0.529 0.388", "H 1.056 -3.307 1.948", "H -1.092 -2.057 1.778", "H -0.707 -4.051 0.341", "H -0.472 1.216 1.463", "H -1.388 -0.005 1.783", "H -1.738 1.079 -0.214", "H -0.998 1.934 -1.262", "H 0.682 2.613 -0.176", "H 1.065 2.994 -1.640"], "saddle 1": ["O 1.879 -0.160 -0.777", "Si 1.090 -1.347 0.031", "O 1.335 -1.429 1.656", "F 2.094 -2.599 -0.383", "Ge -0.999 -2.088 -0.824", "F -0.453 0.386 0.618", "O 1.059 2.325 -1.577", "O -0.238 0.345 3.152", "O -1.605 1.896 -1.093", "H 1.484 0.733 -0.931", "H 0.834 -0.823 2.246", "H -1.564 -1.100 -1.868", "H -2.051 -2.239 0.294", "H -0.892 -3.466 -1.526", "H 0.074 2.294 -1.489", "H 1.340 3.043 -0.991", "H 0.260 1.116 3.461", "H -0.431 0.522 2.187", "H -1.231 1.265 -0.410", "H -1.986 1.325 -1.777"], "intermediate 1": ["O -0.170 1.396 -0.712", "Si 0.832 0.658 0.430", "O 1.528 -0.823 0.003", "F -0.546 -0.213 1.032", "Ge 1.126 1.589 2.619", "F 2.219 1.520 -0.181", "O 0.112 -2.489 -1.678", "O -3.023 -0.815 -0.066", "O -1.537 -0.353 -2.441", "H 0.301 2.037 -1.264", "H 2.410 -0.728 -0.388", "H 2.331 2.550 2.771", "H 1.317 0.485 3.690", "H -0.123 2.387 3.071", "H -0.397 -3.112 -1.138", "H 0.618 -1.945 -1.027", "H -2.706 -0.698 -0.987", "H -2.216 -0.616 0.448", "H -1.080 0.329 -1.899", "H -0.994 -1.159 -2.284"], "saddle 2": ["O -0.461 -0.438 -1.016", "Si 0.245 0.649 -1.987", "O 0.479 2.210 -1.558", "F 1.294 0.036 -3.049", "Ge 2.804 0.257 -0.183", "F -0.996 0.892 -3.020", "O 0.234 -1.476 1.307", "O -2.045 -0.530 2.502", "O -3.041 -0.067 -0.022", "H -0.067 -0.798 -0.166", "H 1.226 2.310 -0.942", "H 4.129 1.142 -0.116", "H 3.534 -1.107 -0.560", "H 2.727 -0.034 1.389", "H 1.018 -1.017 1.657", "H -0.533 -1.153 1.844", "H -2.579 -1.218 2.928", "H -2.501 -0.344 1.644", "H -3.294 0.857 -0.175", "H -2.174 -0.170 -0.476"], "intermediate 2": ["O 1.285 0.943 0.684", "Si 1.885 1.080 -0.804", "O 1.534 -0.089 -1.839", "F 1.407 2.513 -1.348", "Ge 0.590 -2.014 1.765", "F 3.483 1.214 -0.775", "O -1.232 2.117 1.053", "O -0.740 -1.311 -1.608", "O -2.434 0.725 -0.986", "H 1.121 -0.001 1.077", "H -0.327 1.736 1.031", "H 1.602 -3.224 1.989", "H -0.345 -2.807 0.729", "H -0.321 -2.328 3.035", "H -2.029 1.253 -0.252", "H -1.587 1.868 1.920", "H -0.651 -1.846 -0.795", "H 0.645 -0.578 -1.771", "H -2.502 1.343 -1.730", "H -1.385 -0.593 -1.374"], "saddle 3": ["O 1.255 1.041 0.473", "Si 1.669 1.145 -1.060", "O 1.381 -0.140 -1.990", "F 0.975 2.450 -1.712", "Ge 0.974 -1.736 1.800", "F 3.239 1.463 -1.250", "O -1.260 1.848 1.159", "O -0.806 -1.507 -1.470", "O -2.512 0.522 -0.876", "H 1.182 -0.055 1.008", "H -1.322 2.813 1.084", "H 2.218 -2.693 1.958", "H 0.000 -2.728 1.038", "H 0.361 -1.860 3.249", "H -3.384 0.240 -0.562", "H -0.319 1.631 0.945", "H -0.619 -1.973 -0.635", "H 0.551 -0.682 -1.811", "H -2.115 1.029 -0.122", "H -1.469 -0.808 -1.227"], "the products' complex": ["O 0.060 -1.576 -0.013", "Si -1.410 -1.009 0.592", "O -2.514 -2.066 1.280", "F -0.676 -0.734 2.147", "Ge 2.266 1.406 0.940", "F -2.115 -1.277 -0.925", "O -1.760 0.633 0.449", "O 0.903 -0.540 -2.408", "O -0.709 1.737 -1.923", "H 0.785 -1.518 0.627", "H -2.397 -2.167 2.235", "H 3.355 2.245 1.634", "H 0.880 1.924 1.358", "H 2.417 -0.066 1.364", "H -1.425 1.156 1.193", "H 2.426 1.522 -0.584", "H 0.554 -1.103 -3.115", "H -1.125 1.411 -1.096", "H 0.609 -0.973 -1.569", "H -0.124 0.995 -2.188"]}, "run_times": ["search by a learned potential (OrbMol-v2) plus a model of solvation, 2 runs (10 to 20 atoms): 170 to 882 s each on 16 vCPUs (AMD EPYC, Intel Xeon).", "convergence of saddles, with the descents to their ends, by B3LYP-D4 in C-PCM water, in PySCF, 3 runs (20 atoms): 517 to 734 s each on 8 vCPUs (AMD EPYC, Intel Xeon).", "relaxation of the lowest candidates by B3LYP-D4 in C-PCM water, in PySCF, 4 runs (20 atoms): 284 to 404 s each on 8 vCPUs (AMD EPYC, Intel Xeon).", "vibrations by B3LYP-D4 in C-PCM water, in PySCF, 7 runs (20 atoms): 283 to 433 s each on 16 vCPUs (AMD EPYC, Intel Xeon).", "search by a learned potential (OrbMol-v2) plus a model of solvation, 4 runs (2 to 10 atoms): 11 to 236 s each on 4 vCPUs (AMD EPYC).", "relaxation of the lowest candidates by B3LYP-D4 in C-PCM water, in PySCF, 5 runs (2 to 10 atoms): 12 to 149 s each on 4 vCPUs (AMD EPYC, Intel Xeon).", "vibrations by B3LYP-D4 in C-PCM water, in PySCF, 5 runs (2 to 10 atoms): 7 to 152 s each on 4 vCPUs (AMD EPYC, Intel Xeon).", "def2-TZVPD single points in PySCF, in four functionals in SMD water, and in ωB97M-V also in C-PCM and a vacuum, 12 runs (2 to 20 atoms): 11 to 569 s each on 4 vCPUs (AMD EPYC, Intel Xeon)."]}